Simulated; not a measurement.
{"formula": "AgAuBr2", "space_group": "C2/m", "property": "band gap", "method": {"name": "HSE06, without phonons or spin–orbit coupling, but for the values that name the coupling", "program": "dft", "known_error": "In our tests on 80 compounds of Cu or Ag, HSE06 missed the measured gap by 0.35 eV on average, and was usually too narrow."}, "notes": ["HSE06's band edges were sought on its k-mesh, at points where the ground state's bands lie at or near their edges, and where its own levels pointed to a narrower gap. So a place that symmetry doesn't fix is usually taken from those bands, and is only rough.", "The change that spin–orbit coupling makes to the gap is from HSE06 made self-consistent with it.", "Coordinates of k are in the reciprocal axes of the conventional cell."], "structure": {"cell": {"a": 12.477, "b": 3.875, "c": 4.48, "beta": 94.15}, "sites": [["Ag", "2a", 0, 0, 0], ["Au", "2d", 0, 0.5, 0.5], ["Br", "4i", 0.3434, 0, 0.7906]], "relaxed_in": "r²SCAN+rVV10", "starting_structure": "a calculated one from the Alexandria database"}, "values": {"band_gap_eV": 2.76, "gap_type": "indirect", "valence_top_at": "zone-boundary point k = (1, 0, 0)", "conduction_bottom_at": "near k = (0.15, 0.46, −0.46)", "least_direct_gap_eV": 2.95, "least_direct_gap_at": "near k = (0.15, 0.46, −0.46)", "band_gap_with_spin_orbit_eV": 2.61, "least_direct_gap_with_spin_orbit_eV": 2.81}, "ground_state": {"method": "r²SCAN+rVV10", "program": "dft", "energy_above_hull_meV_per_atom": 60, "band_gap_eV": 2.09, "band_gap_with_spin_orbit_eV": 1.97, "magnetic_order": "none"}, "run_times": {"this_property": ["HSE06 single point with band energies, 2 runs (4 atoms): 7 s (36 k-points, bands at 2 k-points) and 17 s (100 k-points, bands at 6 k-points) on 16 vCPUs (Intel Xeon).", "HSE06+SOC single point with band energies (4 atoms, 36 k-points, bands at 2 k-points): 42 s on 16 vCPUs (Intel Xeon).", "Together these used 18 vCPU-minutes."]}}